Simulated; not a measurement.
{"formula": "TaPdPt3", "space_group": "C2/c", "property": "electric field gradients and quadrupole couplings", "method": {"name": "r²SCAN", "program": "our DFT code", "known_error": "These runs use's own PAW data, which differ from the ground state's."}, "notes": ["The gradients are for atoms at rest. Vzz is the tensor's principal value of largest size. A coupling is the size of eQVzz/h, for the isotope's tabulated quadrupole moment Q (Stone, IAEA, INDC(NDS)-0833, 2021). A site's number counts its element's sites in the structure's order.", "Spin–orbit coupling is left out, which can move the gradients at and beside Ta and Pt. In our tests it moved some heavy elements' by next to nothing, and Bi's in Bi₂Se₃ by over half."], "caution": "Some of these results are doubtful; see the notes after them.", "structure": {"cell": {"a": 4.845, "b": 14.056, "c": 4.815, "beta": 109.53}, "sites": [["Ta", "4e", 0, 0.1478, 0.25], ["Pd", "4e", 0, 0.3479, 0.25], ["Pt", "4e", 0, 0.5531, 0.25], ["Pt", "4e", 0, 0.7486, 0.25], ["Pt", "4e", 0, 0.9478, 0.25]], "relaxed_in": "r²SCAN", "starting_structure": "a calculated one from the Alexandria database"}, "values": {"sites": {"Ta": {"Vzz_1e21_V_per_m2": 11.6, "asymmetry": 0.36, "isotope": "181Ta", "quadrupole_coupling_size_MHz": 889, "highest_NQR_line_MHz": 188}, "Pd": {"Vzz_1e21_V_per_m2": -7.42, "asymmetry": 0.89, "isotope": "105Pd", "quadrupole_coupling_size_MHz": 118, "highest_NQR_line_MHz": 31.9}, "Pt1": {"Vzz_1e21_V_per_m2": -4.13, "asymmetry": 0.51, "Vzz_axis": "along b (along its bonds to Pd and Pt)"}, "Pt2": {"Vzz_1e21_V_per_m2": 3.47, "asymmetry": 0.59, "Vzz_axis": "at 90° to its shortest bond (to Pt)"}, "Pt3": {"Vzz_1e21_V_per_m2": 6.98, "asymmetry": 0.23, "Vzz_axis": "at 29° to its shortest bond (to Ta)"}}}, "ground_state": {"method": "r²SCAN", "program": "our DFT code", "energy_above_hull_meV_per_atom": 51, "magnetic_order": "none"}, "notes_on_the_results": {"notes": ["By Löwdin's projections in our DFT code, Pt1's d orbitals hold 8.95 electrons, and dxy + dx²−y² − (dxz + dyz)/2 − dz² is −0.06, with z along the axis of Vzz; Pt2's d orbitals hold 8.92 electrons, and dxy + dx²−y² − (dxz + dyz)/2 − dz² is 0.00, with z along the axis of Vzz; Pt3's d orbitals hold 8.95 electrons, and dxy + dx²−y² − (dxz + dyz)/2 − dz² is +0.03, with z along the axis of Vzz. These counts move charge from anions to cations, so they compare only between sites with like neighbours, and to about 0.03 electron. A positive imbalance makes Vzz more positive, but uneven p orbitals, which aren't counted, often outweigh it.", "The gradient at Pd, Pt1, Pt2 and Pt3 is what is left of large parts that cancel. In our repeats of gradients over 0.3 × 10²¹ V/m² that passed our other checks, our DFT code's and VASP's sizes differed by over a quarter at 3 of 36 sites of Pd.", "At Ta and Pd, a coarser mesh of k-points may change the gradient by up to a quarter, or by 0.04 × 10²¹ V/m² where it is small.", "We haven't compared a gradient at Pt1, Pt2 and Pt3 with measurement, so the known error doesn't cover it.", "Where the asymmetry is near 1, Vzz's sign and axis say little."]}, "run_times": {"this_property": ["Our DFT code, r²SCAN single point with electric field gradients (10 atoms, 2,700 k-points): 2.6 min on 16 vCPUs (Intel Xeon).", "Our DFT code, r²SCAN single point with electric field gradients on a coarser k-mesh as a check (10 atoms, 1,512 k-points): 43 s on 16 vCPUs (Intel Xeon).", "Our DFT code, r²SCAN single point (10 atoms, 600 k-points): 28 s on 16 vCPUs (Intel Xeon).", "Together these used 61 vCPU-minutes."]}}